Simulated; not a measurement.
{"property": "core-level binding energies and their shifts (XPS)", "surface": "dried amorphous SiO₂, with strained, exposed Si and 1.4 free OH per nm²", "species": "EtCOOH (propionic acid), after a reaction on the surface. It is split into C3H5O2 (bonded to the surface's Si) and H (bonded to the surface's O). Within the adsorbate 1 O–H bond opened. Within the slab 1 Si–O bond opened.", "structure_from": "r²SCAN+rVV10 in our DFT code relaxed it, after a search with a learned potential. That search was for the whole adsorbate and met this product on the way, so other products may lie lower, and the barrier to it wasn't calculated.", "series": ["Core levels of the products of the adsorption of the carboxylic acids, RCOOH, on dried amorphous SiO₂, with strained, exposed Si and 1.4 free OH per nm², changing the group R", "Core levels of the products of the adsorption of ethyl compounds, EtX, on dried amorphous SiO₂, with strained, exposed Si and 1.4 free OH per nm², changing the head group X", "Core levels of the products of the adsorption of EtCOOH on amorphous SiO₂, changing how the surface is ended"], "slab": "The slab was cut from a glass that the learned potential PET-MAD-S 1.6 quenched from the melt, and that r²SCAN+rVV10 relaxed to zero stress. Its lower part is held, and the cut bonds there are capped with H or OH. That potential chose which silanols to condense, and annealed the top, and r²SCAN+rVV10 then chose among several forms. Here its cell has 60 O, 29 Si, 14 H and 3 C in all, on 1.45 nm², which makes 0.69 of the added species per nm². This is one patch of 1.5 nm² of one glass, whose sites differ from each other and from other patches'. It has strained small rings, and hollows about 5 Å deep. Its two silanols are a vicinal pair, with no hydrogen bond. One top Si is strongly flattened, and may be unusually reactive. The clean face is metastable, as a rearranged form of a slab of 95 atoms lies about 2.4 eV lower in r²SCAN+rVV10.", "definition": "A binding energy is the energy that takes one electron out of that atom's core shell, with the other electrons relaxed and the nuclei held, as in the main line of an X-ray photoelectron spectrum (XPS). It counts from the clean face's vacuum level, with the substrate's own lines held where they are on the clean face, as spectra are aligned in practice. A measured spectrum counts from the sample's Fermi level, and so lies several eV lower, so it's the distances between the lines here, the substrate's included, that compare with one. A shift is this line less the other, so that a positive one is a higher binding energy. Its initial-state part is the change in the depth of the shell's Kohn–Sham level without a hole, and its final-state part is the rest, which is negative where the hole is better screened. Satellites, multiplets and vibrations are left out.", "method": "Plane-wave PAW DFT in VASP 6.6.1, in r²SCAN, HSE06 and PBEsol, all on that one structure, with a cutoff of 450 eV, real-space projectors, Gaussian smearing of 0.05 eV, the Γ point, and the Coulomb kernel cut off across the vacuum. The PAW files are O, Si_GW, H and C. Each energy is the difference of two self-consistent total energies, with and without the hole (ΔSCF). The hole is spherical and has no spin, and the rest of the core is frozen. The runs have no spin. The electron leaves the slab. Our own classical correction turns the thin slab, with a hole in every cell, into a thick solid with one hole. It treats the hole as a charge in a layered dielectric (after Komsa and Pasquarello, Phys. Rev. Lett. 110, 095505, 2013), whose permittivity is the slab's own answer to a field in r²SCAN. With a hole the bands' fillings are held, with few or no empty bands, so VASP's warnings of too few bands and of their order are expected. The energy is minimised until a step gains under 3 meV, or for at most 16 steps (twice, if those still gain over 30), in PBEsol from the ground state's orbitals, and then in each other functional from the last one's. That aims at the state which grows out of the ground state, though where the hole pulls an empty level down, electrons can drift into it. Charges are Bader's, from critic2, and count the hole's own. They're only a rough guide to a shift, since a hole makes its atom's basin swell, and the border between two atoms of one element moves easily. So a species' gain of Bader electrons overstates what the hole draws from the slab, most of all where its atom is bonded to the surface. A bond here is a distance within about 0.4 Å of the sum of two covalent radii.", "scale": "The calculation gives only differences, so each functional is made to match one measured line of each element, which no shift depends on: O 1s at 539.9 eV in H2O gas (as given by Ozaki et al., 2016); C 1s at 290.84 eV in CH4 gas (as given by Wang and Chong, 2025); Si 2p3/2 at 107.1 eV in SiH4 gas (our estimate from the 107.3 eV that Ozaki et al., 2016 give for Si 2p, which we take for the doublet's centre).", "known_errors": "Our lab check was on OH, water and small molecules on oxides, half of them on TiO₂. r²SCAN missed 14 measured shifts between two lines of one element in one sample by 0.30 eV on average, or 11% of their mean size (HSE06 by 0.31 eV and PBEsol by 0.29 eV), and by 1.1 at most, and had the right sign in 14 of the 14 of 0.2 eV or more. It missed 4 distances between lines of unlike elements by 0.34 eV on average, or 0.16% (HSE06 by 0.26 eV and PBEsol by 0.53 eV), and by 0.5 at most. That met our own marks. It had no case like this one, with such a species on this sort of substrate, so these values' errors may be larger. On the molecules by which we chose the PAW files, r²SCAN's shifts differed on average from those of all-electron PySCF, whose whole core relaxes, by 0.03 eV for O (2%; 8 molecules; 0.05 eV in the final-state part alone), 0.05 eV for C (1%; 10 molecules; 0.03 eV in the final-state part alone) and 0.18 eV for Si (7%; 6 molecules; 0.11 eV in the final-state part alone). In tests on a few insulators and semiconductors, a line moved by 0.03 eV on average and 0.16 at most with the holes twice as far apart, at the same coverage (21 holes, in PBEsol); by 0.03 eV on average and 0.10 at most with a thicker slab (9 holes, in PBEsol); by 0.01 eV on average and 0.08 at most with a finer k-mesh (15 holes, in PBEsol); by 0.03 eV on average and 0.13 at most with a cutoff of 600 eV and exact projectors (9 holes, in r²SCAN). Between our thin slabs of one compound, the distance of the substrate's own lines from each other varies by up to about 0.4 eV (0.7 in SrTiO₃). No shift of a surface species from a free molecule was checked against measurements, and such a one also has the error of the face's vacuum level. The lines are for this coverage, and include the field of the species in the other cells. In three PBEsol tests outside metals, a quarter of the coverage moved a line by 0.14 to 0.37 eV, or 14 to 27% of the species' change to the vacuum level. A line also depends on its structure: bonds 0.02 Å shorter moved one molecule's Hf 4f by 0.22 eV.", "substrate": {"about": "Its own lines are of a hole on one atom near the clean slab's middle, which is only 5 Å under its outermost atoms, moved by their initial-state shifts to the mean of that element's atoms there.", "binding_energy_eV": {"Si 2p3/2": {"r²SCAN": 108.81, "HSE06": 108.85, "PBEsol": 108.57}, "O 1s": {"r²SCAN": 538.17, "HSE06": 538.16, "PBEsol": 538.18}}, "standard_deviation_of_those_atoms'_levels_in_r²SCAN_eV": {"Si": 0.18, "O": 0.16}, "electronic_permittivity_in_the_slab's_middle_in_r²SCAN": 2.3, "change_of_the_vacuum_level_from_the_clean_face's_in_r²SCAN_eV": -0.55}, "lines": [{"line": "O 1s", "atom": "O1", "which_is": "O in C3H5O2, bonded to C, and to Si of the surface", "atoms_like_it_with_itself": 1, "bond_lengths_ang": {"C": [1.36], "surface Si": [1.66]}, "height_over_the_clean_face's_outermost_heavy_atom_ang": 0.5, "binding_energy_eV": {"r²SCAN": 539.08, "HSE06": 539.09, "PBEsol": 539.08}, "shifts": [{"from": "the substrate's own line", "eV": {"r²SCAN": 0.91, "HSE06": 0.93, "PBEsol": 0.9}, "initial-state_part_in_r²SCAN_eV": 0.91, "final-state_part_in_r²SCAN_eV": 0.0}, {"from": "free EtCOOH's O bonded to C", "eV": {"HSE06": 1.03, "PBEsol": 0.95}, "initial-state_part_in_r²SCAN_eV": 2.01, "final-state_part_in_r²SCAN_eV": -0.99}], "in_r²SCAN": {"bader_charge_without_and_with_the_hole_e": [-1.38, -0.78], "species'_gain_of_bader_electrons_with_the_hole": 0.14, "correction_for_the_hole's_images_already_included_eV": 2.41}}, {"line": "C 1s", "atom": "C2", "which_is": "C in C3H5O2, bonded to 2 O and C", "atoms_like_it_with_itself": 1, "bond_lengths_ang": {"O": [1.21, 1.36], "C": [1.5]}, "height_over_the_clean_face's_outermost_heavy_atom_ang": 1.0, "doubt": "Its energy was slow to settle, probably as electrons drifted into a level that the hole pulls down. So every functional's value may include some or all of that transfer, and a measured line may be split, or lie higher. ", "binding_energy_eV": {"r²SCAN": 294.96, "HSE06": 295.22, "PBEsol": 294.81}, "shifts": [{"from": "free EtCOOH's C bonded to 2 O and C", "eV": {"r²SCAN": -0.01, "HSE06": 0.02, "PBEsol": -0.07}, "initial-state_part_in_r²SCAN_eV": 0.97, "final-state_part_in_r²SCAN_eV": -0.98}], "in_r²SCAN": {"bader_charge_without_and_with_the_hole_e": [1.56, 0.48], "species'_gain_of_bader_electrons_with_the_hole": 0.12, "correction_for_the_hole's_images_already_included_eV": 2.46}}, {"line": "O 1s", "atom": "O3", "which_is": "O in C3H5O2, bonded to C", "atoms_like_it_with_itself": 1, "bond_lengths_ang": {"C": [1.21]}, "height_over_the_clean_face's_outermost_heavy_atom_ang": 0.3, "binding_energy_eV": {"r²SCAN": 538.02, "HSE06": 538.03, "PBEsol": 538.04}, "shifts": [{"from": "the substrate's own line", "eV": {"r²SCAN": -0.15, "HSE06": -0.13, "PBEsol": -0.13}, "initial-state_part_in_r²SCAN_eV": -0.18, "final-state_part_in_r²SCAN_eV": 0.03}, {"from": "free EtCOOH's O bonded to C", "eV": {"r²SCAN": -0.03, "HSE06": -0.03, "PBEsol": -0.08}, "initial-state_part_in_r²SCAN_eV": 0.92, "final-state_part_in_r²SCAN_eV": -0.95}], "in_r²SCAN": {"bader_charge_without_and_with_the_hole_e": [-1.2, -0.67], "species'_gain_of_bader_electrons_with_the_hole": 0.09, "correction_for_the_hole's_images_already_included_eV": 2.44}}, {"line": "C 1s", "atom": "C4", "which_is": "C in C3H5O2, bonded to 2 H and 2 C", "atoms_like_it_with_itself": 1, "bond_lengths_ang": {"H": [1.09, 1.09], "C": [1.5, 1.53]}, "height_over_the_clean_face's_outermost_heavy_atom_ang": 2.4, "binding_energy_eV": {"r²SCAN": 291.46, "HSE06": 291.52, "PBEsol": 291.44}, "shifts": [{"from": "free EtCOOH's C bonded to 2 H and 2 C", "eV": {"r²SCAN": 0.03, "HSE06": 0.04, "PBEsol": -0.01}, "initial-state_part_in_r²SCAN_eV": 0.65, "final-state_part_in_r²SCAN_eV": -0.62}], "in_r²SCAN": {"bader_charge_without_and_with_the_hole_e": [0.02, -1.08], "species'_gain_of_bader_electrons_with_the_hole": 0.07, "correction_for_the_hole's_images_already_included_eV": 2.6}}, {"line": "C 1s", "atom": "C5", "which_is": "C in C3H5O2, bonded to 3 H and C", "atoms_like_it_with_itself": 1, "bond_lengths_ang": {"H": [1.09, 1.09, 1.09], "C": [1.53]}, "height_over_the_clean_face's_outermost_heavy_atom_ang": 3.4, "binding_energy_eV": {"r²SCAN": 291.19, "HSE06": 291.22, "PBEsol": 291.15}, "shifts": [{"from": "free EtCOOH's C bonded to 3 H and C", "eV": {"r²SCAN": 0.25, "HSE06": 0.26, "PBEsol": 0.2}, "initial-state_part_in_r²SCAN_eV": 0.86, "final-state_part_in_r²SCAN_eV": -0.61}], "in_r²SCAN": {"bader_charge_without_and_with_the_hole_e": [-0.04, -1.1], "species'_gain_of_bader_electrons_with_the_hole": 0.05, "correction_for_the_hole's_images_already_included_eV": 2.68}}, {"line": "Si 2p3/2", "atom": "Si6", "which_is": "surface Si bonded to 3 O, and to O of the species", "atoms_like_it_with_itself": 1, "bond_lengths_ang": {"O": [1.62, 1.63, 1.65], "species O": [1.66]}, "height_over_the_clean_face's_outermost_heavy_atom_ang": -1.0, "binding_energy_eV": {"r²SCAN": 109.54, "HSE06": 109.61, "PBEsol": 109.29}, "shifts": [{"from": "the substrate's own line", "eV": {"r²SCAN": 0.73, "HSE06": 0.76, "PBEsol": 0.72}, "initial-state_part_in_r²SCAN_eV": 0.71, "final-state_part_in_r²SCAN_eV": 0.02}], "in_r²SCAN": {"bader_charge_without_and_with_the_hole_e": [3.22, 3.45], "correction_for_the_hole's_images_already_included_eV": 2.26}}, {"line": "O 1s", "atom": "O7", "which_is": "surface O bonded to H and Si", "atoms_like_it_with_itself": 1, "bond_lengths_ang": {"H": [0.97], "Si": [1.61]}, "hydrogen_bonds": ["donated to O, 1.73 Å from the H"], "height_over_the_clean_face's_outermost_heavy_atom_ang": -2.5, "binding_energy_eV": {"r²SCAN": 537.84, "HSE06": 537.81, "PBEsol": 537.77}, "shifts": [{"from": "the substrate's own line", "eV": {"r²SCAN": -0.33, "HSE06": -0.35, "PBEsol": -0.4}, "initial-state_part_in_r²SCAN_eV": -0.47, "final-state_part_in_r²SCAN_eV": 0.14}], "in_r²SCAN": {"bader_charge_without_and_with_the_hole_e": [-1.48, -0.89], "correction_for_the_hole's_images_already_included_eV": 2.13}}], "agreement_of_the_functionals": {"shifts_whose_sign_they_agree_on": 6, "shifts_whose_sign_they_disagree_on": 0, "other_shifts_within_0.1_eV_of_zero_in_one_or_more": 3, "their_mean_span": "0.06 eV, or 14% of the shifts' mean size"}, "clean_face's_top_atoms'_binding_energies_in_r²SCAN_eV": ["O bonded to H and Si, 0.3 Å deep: 538.64", "Si bonded to 4 O, 1.1 Å deep: 109.34", "O bonded to 2 Si, 1.6 Å deep: 537.91"], "structure": {"about": "In Å, with z along the outward normal. The atoms with lines are numbered, and the rest of the species and the slab's nearest atoms follow.", "cell_ang": [[12.048, 0.0, 0.0], [-0.184, 12.041, 0.0], [0.0, 0.0, 25.0]], "atoms": ["O1 0.00 0.00 0.00", "C2 1.13 0.59 0.47", "O3 1.75 1.38 -0.20", "C4 1.48 0.15 1.86", "C5 0.36 0.48 2.86", "Si6 -0.47 0.30 -1.56", "O7 1.43 2.75 -3.03", "H 0.66 0.17 3.86", "H 0.16 1.55 2.88", "H -0.56 -0.04 2.59", "H 2.41 0.64 2.13", "H 1.64 -0.93 1.83", "H 0.79 2.44 -2.37", "Si 1.01 2.96 -4.57", "O 0.70 -0.28 -2.52", "O -1.95 -0.38 -1.67", "O -0.74 1.92 -1.74", "O 2.25 3.84 -5.10", "O -0.44 3.71 -4.75", "O 0.88 1.62 -5.49", "Si -3.41 0.30 -2.03", "H 2.45 4.61 -0.93", "O 2.91 0.25 -3.98", "Si -2.07 2.90 -1.86", "Si 3.84 3.80 -4.79", "O -1.41 1.33 -4.44", "O -3.27 1.84 -1.43", "O 4.40 2.37 -4.22", "Si 1.88 -0.88 -3.50", "O -1.40 -1.29 -4.30"]}, "run_times": ["the ground state of a slab in VASP, in PBEsol and then r²SCAN and then HSE06, with its answer to a field (106 atoms): 1,298 s on 16 vCPUs (AMD EPYC).", "a core hole of a slab in VASP, in PBEsol and then r²SCAN and then HSE06, 7 runs (106 atoms): 541 to 699 s each on 16 vCPUs (AMD EPYC, Intel Xeon)."]}